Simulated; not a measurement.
{"formula": "BaTaSbO6", "space_group": "P-31c", "property": "Seebeck coefficient against doping and temperature", "of": {"carriers": "electrons"}, "method": {"name": "Boltzmann equation at a constant relaxation time, on r²SCAN's bands with spin–orbit coupling", "program": "The DFT code and BoltzTraP2 26.3.1", "known_error": "In our only tests with gaps over 1 eV in r²SCAN, on three oxides and TiCoSb, whose gaps reach 2.2 eV, it fell short of all 14 measured coefficients, typically by a third. Our checks add no k-points between the lines that a note describes, so a value can occasionally be off by several times what they show, above all where many bands cross near an edge, as in a supercell."}, "notes": ["Each mass is that of one parabolic band with as many electrons and the same conductivity or Seebeck coefficient.", "While one sign of carrier conducts, the coefficient depends on how the relaxation time changes with energy, and not on its length. The second set of values has scattering in proportion to the density of states, which in doped crystals missed measurements by more, nearly always falling short, and sometimes had the wrong sign.", "The highest power factor is sought among the dopings of 10¹⁷ to 10²¹ per cm³ that give the coefficient the carriers' own sign, and leave the Fermi level within 0.5 eV of the gap.", "Doping only moves the Fermi level in the static crystal's bands, which is crude at 10²¹ per cm³. Phonon drag and polarons are left out, and whether the crystal can be so doped or so heated isn't calculated.", "The remaining notes are on the crystal's structure and ground state.", "In a wide-gap oxide of Ti, V, Nb, Ta, Mo or W, the gap in r²SCAN is typically 0 to 15% below the measured edge of absorption, by our tests."], "caution": "Some of these results are doubtful; see the notes after them.", "values": {"net_doping_per_cm3": [1e+18, 1e+19, 1e+20, 1e+21], "seebeck_coefficient_microvolt_per_K": {"300 K": [-563, -365, -172, -28], "600 K": [-627, -429, -232, -56], "900 K": [-663, -464, -266, -80]}, "seebeck_coefficient_with_scattering_by_density_of_states_microvolt_per_K": {"300 K": [-534, -338, -159, -20], "600 K": [-612, -414, -219, -42], "900 K": [-647, -449, -252, -62]}, "seebeck_coefficient_by_axis_microvolt_per_K": {"a": {"300 K": [-563, -366, -172, -28], "600 K": [-627, -429, -232, -56], "900 K": [-663, -464, -266, -80]}, "c": {"300 K": [-431, -231, -25, null], "600 K": [-495, -296, -93, null], "900 K": [-537, -338, -139, null]}}, "conductivity_over_relaxation_time_1e18_per_ohm_m_s": {"300 K": [0.034, 0.34, 3.3, 28], "600 K": [0.032, 0.32, 3.2, 27], "900 K": [0.031, 0.3, 3.0, 26]}, "conductivity_over_relaxation_time_by_axis_1e18_per_ohm_m_s": {"a": {"300 K": [0.051, 0.51, 5.0, 42], "600 K": [0.048, 0.48, 4.8, 41], "900 K": [0.046, 0.46, 4.5, 39]}, "c": {"300 K": [0.0003, 0.0027, 0.012, null], "600 K": [9.7e-05, 0.00093, 0.0061, null], "900 K": [5e-05, 0.00049, 0.0037, null]}}, "fermi_level_above_the_conduction_band_bottom_eV": {"300 K": [-0.1, -0.04, 0.03, 0.25], "600 K": [-0.26, -0.14, -0.01, 0.24], "900 K": [-0.43, -0.25, -0.06, 0.23]}, "conductivity_mass_in_electron_masses": {"300 K": [0.83, 0.83, 0.85, 1.0], "600 K": [0.88, 0.88, 0.89, 1.0], "900 K": [0.92, 0.92, 0.94, 1.1]}, "seebeck_mass_in_electron_masses": {"300 K": [1.7, 1.7, 1.6, 0.93], "600 K": [1.4, 1.4, 1.4, 0.94], "900 K": [1.2, 1.2, 1.2, 0.93]}, "highest_power_factor_over_relaxation_time_1e10_W_per_m_K2_s": {"300 K": 9.8, "600 K": 19, "900 K": 26}, "doping_at_that_power_factor_per_cm3": {"300 K": 1e+20, "600 K": 2e+20, "900 K": 3e+20}, "seebeck_coefficient_at_that_power_factor_microvolt_per_K": {"300 K": -166, "600 K": -170, "900 K": -175}, "gap_of_these_bands_eV": 3.53}, "structure": {"cell": {"a": 5.363, "c": 11.422}, "sites": [["Ba", "2b", 0, 0, 0], ["Ta", "2c", "1/3", "2/3", 0.25], ["Sb", "2d", "2/3", "1/3", 0.25], ["O", "12i", -0.0006, 0.3917, 0.1524]], "relaxed_in": "r²SCAN", "starting_structure": "a calculated one from the Alexandria database"}, "ground_state": {"method": "r²SCAN", "program": "dft", "energy_above_hull_meV_per_atom": 42, "magnetic_order": "none"}, "notes_on_the_results": {"notes": ["The bands have a gap of 3.53 eV, against a gap of 3.55 eV without spin–orbit coupling.", "Within 0.3 eV of their bottom, the conduction bands have minima at Γ (one valley) and at A (one valley, 0.02 eV higher). Valleys with a barrier of under 15 meV between them count as one. Where two bands cross, the interpolation can make the crossing look like a valley.", "The sums count the calculated bands' states within 1.2 eV of the band edges, with BoltzTraP2's limit on the Fermi function's argument (fd._FD_XMAX) set to 60. For the second set, our script finds the mean squared velocity at each energy in bins of 0.005 meV, on up to eight randomly shifted k-meshes.", "BoltzTraP2 interpolated the bands from 109 k-points that symmetry leaves distinct, and misses further points near the edges by about 2 meV. The crystal's lattice planes lie up to 11.4 Å apart, so each k-point near a band edge was put on a line of 16 across the zone, at right angles to those planes. As a check, the sums were repeated with lines of half as many, and with a Fourier series that is smoother from one line to the next, each time with other random shifts. That changes the given tables of Seebeck coefficients and conductivities by 5% or less, with a coefficient's size taken as at least 86 μV/K and at most 500. Any that it changes by over 5%, or doesn't give, is null, as is an axis's coefficient wherever its conductivity is. So is any mass or power factor that rests on one, or itself changes by over 10%, or whose best doping isn't settled.", "The values without an axis are for grains of all orientations side by side. It can conduct under 5% as well along c as it does at best, so the coefficient there is of little use."]}, "run_times": {"this_property": ["r²SCAN+SOC single point with band energies, 2 runs (18 atoms, 48 k-points): 10 s (bands at 28 k-points) and 18 s (bands at 31 k-points) on 16 vCPUs (AMD EPYC).", "r²SCAN+SOC single point with band energies (18 atoms, 48 k-points, bands at 80 k-points): 30 s on 16 vCPUs (Intel Xeon).", "BoltzTraP2, band interpolation and Boltzmann transport, 3 runs (18 atoms, 18 bands): from 18 s to 26 s (both of those: 109 irreducible k-points) on 4 vCPUs (AMD EPYC), summing to 65 s.", "BoltzTraP2, band interpolation and search for valleys (18 atoms, 18 bands, 35 irreducible k-points): 2 s on 4 vCPUs (AMD EPYC).", "Together these used 20 vCPU-minutes."]}}